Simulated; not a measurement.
{"formula": "NiPt3", "space_group": "Pmmn", "property": "band gap", "method": {"name": "HSE06, without phonons or spin–orbit coupling", "program": "dft", "known_error": "In our tests HSE06 closed several narrow gaps, of up to 0.3 eV, and an optical one of 0.75 eV. A zero can also be false where the real crystal has a lower symmetry."}, "notes": ["The remaining notes are on the crystal's structure and ground state.", "r²SCAN can give a metal moments that are too large, or that the real one lacks, and can choose the wrong order."], "values": {"band_gap_eV": 0.0}, "structure": {"origin_choice": 2, "cell": {"a": 4.582, "b": 5.382, "c": 4.675}, "sites": [["Ni", "2a", 0.25, 0.25, 0.1643], ["Pt", "2b", 0.25, 0.75, 0.1609], ["Pt", "4e", 0.25, 0.0043, 0.6646]], "relaxed_in": "r²SCAN", "starting_structure": "a calculated one from the Alexandria database"}, "ground_state": {"method": "r²SCAN", "program": "dft", "energy_above_hull_meV_per_atom": 93, "band_gap_eV": 0.0, "band_gap_with_spin_orbit_eV": 0.0, "magnetic_order": "ferromagnetic"}, "notes_on_the_results": {"notes": ["Neither spin has a gap at the Fermi level in HSE06.", "The remaining notes are on the crystal's structure and ground state.", "Another structure of this formula, one built by analogy with a form of CoPt₃, in space group R-3m, lies 89 meV per atom below the crystal."]}, "run_times": {"this_property": ["HSE06 single point with band energies (8 atoms, 128 k-points, bands at 11 k-points, spin-polarised): 62 s on 16 vCPUs (AMD EPYC).", "HSE06 single point (8 atoms, 128 k-points, spin-polarised): 51 s on 16 vCPUs (AMD EPYC).", "Together these used 30 vCPU-minutes."]}}